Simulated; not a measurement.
{"material": "amorphous SiO₂/largely crystalline HfO₂ with an oxide layer of 75% Gd and 25% Dy", "family": "dipole layers between amorphous silica and largely crystalline hafnia", "design": {"dopant": "Dy", "codopant": "Gd", "share": 75}, "added_cations_1e14_per_cm2": {"Dy": 1.81, "Gd": 5.44}, "method": "Learned potentials made this structure. NEP89 quenched the two films, and PET-MAD relaxed them, and then, with every mass set to 25 u, melted the middle of the stack at 5000 K, held it at 3200 K for 4.5 ps, cooled it to 1400 K in 9 ps and then to 100 K, and relaxed it. r²SCAN in VASP at 420 eV (PAW, Γ point, dipole correction) then relaxed it for up to 12 steps, towards 0.12 eV/Å. Atoms tagged 0 stayed where the potentials put them, and those tagged 2 moved as one body. A threshold shift is the vacuum step of a blank, which is the same stack with a layer of HfO₂, less this stack's. The learned potential is poor for open 4f shells, so it melted Y in place of Dy, and only the DFT relaxation tells the two apart. There Dy is trivalent, with its 4f electrons held in the core, so their levels are left out of the gap. The learned potential is poor for open 4f shells, so it melted Y in place of Gd, and only the DFT relaxation tells the two apart. There Gd is trivalent, with its 4f electrons held in the core, so their levels are left out of the gap. Our DFT code has no PAW file of Eu, Gd or Yb with 4f in the core, so VASP calculated these cells. The undoped ones are our DFT code's.", "check_against_measurements": "This method missed its check: for six elements, differences between mean shifts were 0.32 V off, where 0.25 was allowed and predicting no change gives 0.44. That supports a large change's direction, and not its size. The other quantities are unchecked. Measured with Dy alone, in other stacks: about −0.25 V from a 1 nm cap, of which an unknown share reached the interface (Van Elshocht et al., Journal of Vacuum Science and Technology B 27, 209, 2009). Measured with Gd alone, in other stacks: about −0.35 V from a cap of unknown dose, though +0.11 V without the gate's silicon overlayer (Caraveo-Frescas et al., Applied Physics Letters, 2012).", "limits": "There is no silicon channel, gate metal or fixed charge, and the layer was put at the interface by hand. The potentials have no explicit long-range electrostatics. PET-MAD's energies favour large dipoles more than r²SCAN's do, so it probably exaggerates differences between layers. The slab's free faces can set its gap. The melt's height is fixed by an assumed volume for each oxide, which the added thickness mostly repeats.", "note": "This is one small glass. Its step scatters from glass to glass by 0.6 to 1.2 V, depending on the layer, so only the mean of many is a prediction. A state's shares are of its weight inside VASP's PAW spheres, and another division would give other shares.", "caution": "Some of these results are doubtful; see the notes after them.", "zero_of_the_shifts": "The blank only adds HfO₂ to HfO₂, which should shift nothing, yet its vacuum step lies 0.26 ± 0.05 V from that of the stack with no layer, for an unknown cause. So the zero of these shifts is unsure by about that much, and those from the blank were mostly more negative than the measured ones.", "threshold_shift_of_all_cells_V": {"mean": -0.475, "standard_error": 0.069, "cells": 128, "mean_from_the_stack_with_no_layer": -0.21}, "r2SCAN": {"vacuum_step_hafnia_less_silica_eV": -0.694, "slab_gap_eV": 4.092, "highest_filled_state_shares": {"Si": 0.0, "O": 0.89, "Hf": 0.06, "Gd": 0.02, "Dy": 0.03}, "lowest_empty_state_shares": {"Si": 0.09, "O": 0.33, "Hf": 0.09, "Gd": 0.38, "Dy": 0.12}, "threshold_shift_V": -1.238, "largest_force_left_eV_per_angstrom": 0.43, "dopants": {"Dy": {"effective_coordination_number": 4.52, "oxygen_bond_angstrom": 2.227, "share_of_its_oxygens_on_Si": 0.64, "share_of_its_oxygens_on_Hf": 0.18}, "Gd": {"effective_coordination_number": 5.44, "oxygen_bond_angstrom": 2.292, "share_of_its_oxygens_on_Si": 0.33, "share_of_its_oxygens_on_Hf": 0.67}}, "Si_O_Si_bridges": 43, "oxygens_on_one_Si": 10, "O_O_bonds": 0}, "structure_from_the_learned_potentials": {"cell_angstrom": [10.5, 10.5, 29.0], "elements": "Si O O O O Si Si O O O Si O Si O O Si Si O Si Si O O O O O O O Si O O Si O O O O O O O Si O Si Si O O Si O Si O O O O Si O O O O Si O O O Si O O Si O O Si O O Si Si Si O Hf Hf O O O O O O O O Hf O Hf O O O O O Hf O Hf O Hf O O O O O Hf Hf O O Hf Hf O O O O O Hf Hf O O O O Hf Hf O O O O Hf Hf O O O O Hf Hf O O Hf Hf O Hf Hf O O O Hf O O Gd O Dy Gd O O Gd O Gd O O Gd O O Dy O O Gd O", "tags": "00000101101101110010101010110010110000110110010101101101111000011010010022122212111111222121212112212111221211122211112212211211122222211221221111111111111111111111", "positions_angstrom": [[2.89, 8.423, 5.706], [7.888, 6.806, 6.054], [8.286, 2.009, 7.032], [9.665, 8.575, 5.558], [4.387, 8.602, 5.131], [10.432, 3.283, 12.494], [6.776, 9.222, 8.588], [4.349, 3.856, 9.349], [0.567, 8.377, 12.038], [8.072, 8.752, 7.724], [3.724, 2.95, 14.605], [2.478, 4.617, 10.831], [1.938, 3.24, 6.773], [6.722, 10.282, 9.74], [9.263, 6.672, 12.737], [8.178, 6.604, 9.492], [1.843, 8.073, 8.247], [3.144, 2.26, 6.293], [9.53, 7.955, 11.715], [1.388, 6.0, 6.248], [5.965, 2.057, 10.515], [4.971, 0.527, 5.541], [0.51, 10.484, 10.61], [1.742, 9.541, 5.349], [9.401, 7.494, 10.161], [8.966, 5.626, 8.242], [7.733, 5.655, 10.776], [8.192, 5.428, 12.344], [0.643, 9.047, 7.706], [0.4, 2.81, 6.469], [10.222, 1.309, 10.168], [2.182, 4.626, 6.01], [2.803, 9.895, 11.886], [8.99, 4.033, 12.389], [7.006, 9.18, 5.296], [5.868, 2.868, 5.985], [1.496, 6.551, 7.779], [10.315, 5.756, 5.95], [1.544, 9.316, 11.084], [6.858, 7.63, 9.314], [8.16, 8.385, 6.129], [7.116, 0.901, 10.832], [8.634, 1.292, 10.585], [10.125, 0.452, 6.078], [8.85, 5.644, 6.619], [2.959, 2.003, 10.445], [0.329, 9.528, 6.168], [2.027, 8.38, 9.818], [4.987, 1.571, 8.044], [0.25, 2.605, 11.016], [2.46, 3.676, 15.334], [9.874, 1.693, 7.05], [10.454, 2.291, 13.735], [6.676, 0.455, 12.335], [2.157, 7.042, 5.271], [8.416, 9.066, 12.07], [7.426, 9.681, 13.264], [1.045, 4.472, 12.894], [8.332, 10.159, 14.48], [5.635, 9.435, 7.461], [4.702, 1.822, 6.452], [6.578, 3.609, 8.347], [3.113, 8.473, 7.323], [2.616, 4.672, 12.445], [5.001, 6.444, 15.914], [1.97, 3.516, 8.358], [2.822, 3.45, 9.752], [10.328, 1.296, 8.535], [8.047, 4.34, 6.155], [5.453, 2.746, 9.089], [7.188, 3.207, 6.877], [5.518, 9.542, 5.847], [3.443, 2.097, 22.042], [10.442, 0.626, 23.435], [3.481, 5.189, 16.402], [6.938, 2.096, 22.046], [5.187, 4.584, 23.812], [5.193, 7.025, 23.862], [5.12, 8.692, 20.117], [5.194, 9.833, 23.808], [10.176, 1.028, 18.169], [8.993, 7.94, 16.295], [8.651, 6.044, 19.927], [3.414, 10.052, 19.687], [6.842, 1.108, 18.208], [10.441, 4.941, 19.652], [10.439, 4.624, 21.854], [10.437, 7.348, 22.049], [10.448, 9.875, 21.85], [10.295, 6.283, 18.095], [1.695, 9.83, 23.806], [5.28, 7.489, 18.402], [3.44, 4.625, 21.856], [3.396, 4.912, 19.777], [10.44, 2.099, 22.048], [6.967, 4.957, 19.72], [1.768, 8.763, 20.148], [3.44, 7.345, 22.052], [8.688, 4.584, 23.81], [0.121, 3.573, 18.106], [6.945, 7.344, 22.043], [1.638, 2.176, 18.399], [8.686, 7.528, 18.35], [1.68, 5.978, 19.873], [1.694, 1.772, 23.858], [3.443, 0.626, 23.433], [5.167, 2.222, 18.628], [8.686, 7.028, 23.869], [1.815, 6.219, 16.136], [9.328, 5.098, 15.391], [8.667, 3.512, 20.069], [3.446, 9.87, 21.851], [6.941, 5.878, 23.439], [8.689, 3.214, 22.337], [5.13, 3.482, 20.2], [6.894, 8.794, 18.21], [5.263, 6.057, 19.904], [3.531, 1.076, 18.024], [6.939, 0.628, 23.437], [8.69, 8.464, 22.334], [8.586, 0.774, 20.026], [1.688, 4.58, 23.81], [8.694, 9.837, 23.802], [7.0, 6.226, 17.931], [8.566, 2.252, 18.436], [1.69, 8.461, 22.334], [3.385, 5.909, 13.096], [3.571, 6.264, 18.158], [5.123, 0.754, 20.024], [5.188, 1.777, 23.864], [5.19, 3.216, 22.337], [5.193, 8.462, 22.335], [1.684, 7.022, 23.864], [6.941, 9.874, 21.854], [10.436, 5.876, 23.44], [6.913, 10.134, 19.745], [1.783, 3.448, 20.151], [1.691, 3.214, 22.334], [3.438, 5.876, 23.442], [3.516, 3.3, 12.96], [8.688, 1.777, 23.864], [6.942, 4.622, 21.855], [10.334, 10.176, 19.78], [8.656, 8.734, 20.166], [6.984, 5.47, 13.424], [7.321, 4.543, 16.044], [6.174, 8.706, 13.554], [3.979, 1.138, 12.073], [1.635, 7.508, 18.195], [1.388, 1.479, 16.45], [4.96, 3.733, 15.347], [5.284, 6.783, 13.802], [10.304, 8.953, 18.219], [9.745, 10.048, 16.185], [6.728, 3.651, 18.135], [1.133, 9.108, 15.701], [2.797, 10.454, 16.093], [3.8, 1.321, 14.494], [1.67, 0.739, 19.788], [10.45, 6.899, 15.131], [3.595, 8.921, 17.925], [8.562, 2.716, 16.439], [0.098, 3.302, 15.645], [3.462, 3.692, 18.051]]}, "structure_after_r2SCAN": {"cell_angstrom": [10.5, 10.5, 29.0], "elements": "Si O O O O Si Si O O O Si O Si O O Si Si O Si Si O O O O O O O Si O O Si O O O O O O O Si O Si Si O O Si O Si O O O O Si O O O O Si O O O Si O O Si O O Si O O Si Si Si O Hf Hf O O O O O O O O Hf O Hf O O O O O Hf O Hf O Hf O O O O O Hf Hf O O Hf Hf O O O O O Hf Hf O O O O Hf Hf O O O O Hf Hf O O O O Hf Hf O O Hf Hf O Hf Hf O O O Hf O O Gd O Dy Gd O O Gd O Gd O O Gd O O Dy O O Gd O", "tags": "00000101101101110010101010110010110000110110010101101101111000011010010022122212111111222121212112212111221211122211112212211211122222211221221111111111111111111111", "positions_angstrom": [[2.89, 8.423, 5.706], [7.888, 6.806, 6.054], [8.286, 2.009, 7.032], [9.665, 8.575, 5.558], [4.387, 8.602, 5.131], [10.271, 3.102, 12.31], [6.776, 9.222, 8.588], [4.327, 3.868, 9.367], [0.44, 8.298, 12.017], [8.072, 8.752, 7.724], [3.703, 2.63, 14.336], [2.368, 4.493, 10.822], [1.938, 3.24, 6.773], [6.707, 10.318, 9.686], [9.134, 6.552, 12.569], [8.12, 6.599, 9.416], [1.843, 8.073, 8.247], [3.144, 2.26, 6.293], [9.409, 7.898, 11.641], [1.388, 6.0, 6.248], [5.992, 2.098, 10.482], [4.971, 0.527, 5.541], [0.467, 10.394, 10.585], [1.742, 9.541, 5.349], [9.329, 7.498, 10.077], [8.966, 5.626, 8.242], [7.616, 5.623, 10.627], [8.081, 5.301, 12.164], [0.643, 9.047, 7.706], [0.4, 2.81, 6.469], [10.209, 1.226, 10.135], [2.182, 4.626, 6.01], [2.719, 9.767, 11.923], [8.89, 3.924, 12.072], [7.006, 9.18, 5.296], [5.868, 2.868, 5.985], [1.496, 6.551, 7.779], [10.315, 5.756, 5.95], [1.463, 9.221, 11.1], [6.8, 7.643, 9.279], [8.16, 8.385, 6.129], [7.098, 0.919, 10.791], [8.64, 1.224, 10.608], [10.125, 0.452, 6.078], [8.85, 5.644, 6.619], [2.99, 1.86, 10.273], [0.329, 9.528, 6.168], [1.995, 8.321, 9.828], [4.987, 1.571, 8.044], [0.282, 2.552, 10.855], [2.386, 3.2, 15.061], [9.874, 1.693, 7.05], [10.139, 2.002, 13.435], [6.538, 0.4, 12.221], [2.157, 7.042, 5.271], [8.277, 8.976, 12.014], [7.225, 9.617, 13.145], [0.904, 4.198, 12.883], [8.051, 10.171, 14.356], [5.635, 9.435, 7.461], [4.702, 1.822, 6.452], [6.578, 3.609, 8.347], [3.113, 8.473, 7.323], [2.472, 4.397, 12.429], [4.762, 6.381, 15.634], [1.97, 3.516, 8.358], [2.809, 3.369, 9.733], [10.328, 1.296, 8.535], [8.047, 4.34, 6.155], [5.435, 2.767, 9.082], [7.188, 3.207, 6.877], [5.518, 9.542, 5.847], [3.179, 1.786, 21.451], [10.178, 0.316, 22.844], [3.259, 4.932, 15.917], [6.674, 1.785, 21.456], [4.923, 4.273, 23.221], [4.929, 6.714, 23.272], [4.86, 8.389, 19.547], [4.93, 9.522, 23.217], [9.946, 0.863, 17.749], [8.746, 7.76, 15.779], [8.405, 5.771, 19.366], [3.172, 9.737, 19.156], [6.533, 0.781, 17.64], [10.179, 4.68, 19.077], [10.175, 4.313, 21.264], [10.173, 7.037, 21.459], [10.183, 9.564, 21.26], [9.998, 6.028, 17.493], [1.431, 9.52, 23.215], [5.029, 7.146, 17.764], [3.176, 4.314, 21.266], [3.133, 4.612, 19.225], [10.176, 1.788, 21.458], [6.733, 4.687, 19.182], [1.544, 8.444, 19.588], [3.176, 7.034, 21.462], [8.424, 4.273, 23.22], [0.06, 3.367, 17.561], [6.68, 7.033, 21.453], [1.401, 1.834, 17.9], [8.414, 7.288, 17.769], [1.395, 5.657, 19.309], [1.43, 1.461, 23.268], [3.179, 0.315, 22.842], [4.894, 1.939, 18.113], [8.422, 6.717, 23.279], [1.5, 5.684, 15.644], [9.111, 4.87, 14.859], [8.444, 3.228, 19.497], [3.182, 9.559, 21.261], [6.677, 5.567, 22.848], [8.425, 2.903, 21.746], [4.864, 3.185, 19.661], [6.607, 8.469, 17.643], [5.023, 5.745, 19.284], [3.262, 0.793, 17.523], [6.675, 0.318, 22.847], [8.426, 8.153, 21.744], [8.26, 0.467, 19.466], [1.424, 4.269, 23.22], [8.43, 9.526, 23.212], [6.803, 5.902, 17.359], [8.202, 1.935, 17.934], [1.426, 8.15, 21.744], [3.188, 5.578, 13.238], [3.268, 5.981, 17.639], [4.857, 0.456, 19.48], [4.924, 1.466, 23.274], [4.925, 2.905, 21.746], [4.929, 8.151, 21.745], [1.42, 6.712, 23.274], [6.677, 9.563, 21.263], [10.172, 5.565, 22.85], [6.599, 9.799, 19.173], [1.585, 3.105, 19.605], [1.427, 2.903, 21.744], [3.173, 5.565, 22.851], [3.433, 3.025, 12.723], [8.424, 1.466, 23.273], [6.677, 4.311, 21.265], [10.036, 9.934, 19.263], [8.373, 8.451, 19.595], [6.821, 5.301, 13.177], [7.144, 4.282, 15.625], [5.957, 8.645, 13.344], [4.045, 0.933, 11.86], [1.37, 7.256, 17.636], [1.124, 0.977, 15.956], [4.875, 3.541, 15.002], [5.127, 6.663, 13.547], [10.032, 8.736, 17.71], [9.733, 9.958, 15.773], [6.489, 3.315, 17.669], [1.015, 8.647, 15.343], [2.703, 10.055, 15.599], [3.888, 1.031, 14.178], [1.413, 0.406, 19.276], [10.23, 6.682, 14.741], [3.387, 8.643, 17.374], [8.426, 2.496, 16.017], [-0.003, 3.23, 15.284], [3.291, 3.422, 17.528]]}, "notes_on_the_results": {"known_limit": "Where our DFT code holds a lanthanide's 4f shell in the core, it uses pslibrary's PAW files with an added f projector. That projector was set by agreement with VASP, so a repeat in VASP isn't wholly independent. "}, "run_times": ["melt and quench of 2 cells with the learned potential PET-MAD, 64 runs (164 atoms): 1,963 to 4,196 s each on 4 vCPUs (AMD EPYC, Intel Xeon).", "r²SCAN relaxation in VASP, 128 runs (164 atoms): 984 to 3,728 s each on 16 vCPUs (AMD EPYC, Intel Xeon).", "HSE06 single point in VASP, 4 runs (164 atoms): 1,331 to 1,927 s each on 16 vCPUs (AMD EPYC, Intel Xeon)."]}